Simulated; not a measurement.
{"formula": "Mg3SbN", "space_group": "Pm-3m", "property": "effective masses", "method": {"name": "r²SCAN without spin–orbit coupling or phonons, as the bare bands' conductivity masses, averaged over each edge's carriers at 300 K", "program": "The DFT code and BoltzTraP2 26.3.1", "known_error": "In our tests against HSE06 with spin–orbit coupling, r²SCAN's mean masses were 8% off for the electrons of 12 semiconductors and 13% off for the holes of nine, which were mostly too light."}, "notes": ["The distance to the next band is the least at one k-point, among the states within 0.1 eV of the edge.", "Spin–orbit coupling on its heavy atoms can change the masses markedly.", "Spin–orbit coupling splits a degenerate valence top, and in our tests on nine cubic crystals made the holes' density-of-states mass 1.8 times lighter.", "The remaining notes are on the crystal's structure and ground state.", "The gap in r²SCAN is typically 20 to 30% too narrow, by our tests.", "With spin–orbit coupling a gap in r²SCAN is usually too narrow, so it needn't be nearer the real one than the gap without."], "structure": {"cell": {"a": 4.344}, "sites": [["Mg", "3c", 0, 0.5, 0.5], ["Sb", "1a", 0, 0, 0], ["N", "1b", 0.5, 0.5, 0.5]], "relaxed_in": "r²SCAN", "starting_structure": "a calculated one from the Materials Project"}, "values": {"electron_mass_mₑ": 0.24, "electron_density_of_states_mass_mₑ": 0.49, "effective_density_of_conduction_states_at_300_K_per_cm3": 8.7e+18, "conduction_bottom_at": "M", "distance_to_the_next_conduction_band_eV": 1.57, "hole_mass_mₑ": 0.38, "hole_density_of_states_mass_mₑ": 1.0, "effective_density_of_valence_states_at_300_K_per_cm3": 2.6e+19, "valence_top_at": "Γ", "distance_to_the_next_valence_band_eV": 0.0}, "ground_state": {"method": "r²SCAN", "program": "dft", "energy_above_hull_meV_per_atom": 0, "magnetic_order": "none"}, "notes_on_the_results": {"notes": ["Three bands meet at the valence top."]}, "run_times": {"this_property": ["r²SCAN single point with band energies, 6 runs (5 atoms, 108 k-points): from 4 s (bands at 89 k-points) to 8 s (bands at 181 k-points) on 4 vCPUs (AMD EPYC), summing to 36 s.", "BoltzTraP2, band interpolation and Boltzmann transport (5 atoms, 5 bands, 395 irreducible k-points): 21 s on 4 vCPUs (AMD EPYC).", "Together these used 3.8 vCPU-minutes."]}}